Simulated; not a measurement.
{"formula": "TiCu4Au", "space_group": "F-43m", "property": "electric field gradients and quadrupole couplings", "method": {"name": "r²SCAN", "program": "dft", "known_error": "In our tests on 74 crystals, 83 quadrupole couplings of various elements lay typically 10% from the measured ones, and within 25% four times in five, though small ones can be far off."}, "notes": ["The gradients are for atoms at rest. Vzz is the tensor's principal value of largest size. A coupling is the size of eQVzz/h, for the isotope's tabulated quadrupole moment Q (Stone, IAEA, INDC(NDS)-0833, 2021).", "Spin–orbit coupling is left out, which can move the gradients at and beside Au. In our tests it moved some heavy elements' by next to nothing, and Bi's in Bi₂Se₃ by over half."], "structure": {"cell": {"a": 6.793}, "sites": [["Ti", "4a", 0, 0, 0], ["Cu", "16e", 0.6251, 0.6251, 0.6251], ["Au", "4c", 0.25, 0.25, 0.25]], "relaxed_in": "r²SCAN", "starting_structure": "a calculated one from the Alexandria database"}, "values": {"sites": {"Ti": {"Vzz_1e21_V_per_m2": 0.0}, "Cu": {"Vzz_1e21_V_per_m2": -4.95, "asymmetry": 0.0, "Vzz_axis": "along ⟨111⟩", "isotope": "63Cu", "quadrupole_coupling_size_MHz": 26.3, "highest_NQR_line_MHz": 13.2}, "Au": {"Vzz_1e21_V_per_m2": 0.0}}}, "ground_state": {"method": "r²SCAN", "program": "dft", "energy_above_hull_meV_per_atom": 5, "magnetic_order": "none"}, "notes_on_the_results": {"notes": ["Among the atoms of Cu, Vzz lies along 4 different directions.", "By Löwdin's projections, Cu's d orbitals hold 9.76 electrons, and dxy + dx²−y² − (dxz + dyz)/2 − dz² is −0.03, with z along the axis of Vzz. These counts move charge from anions to cations, so they compare only between sites with like neighbours, and to about 0.03 electron. A positive imbalance makes Vzz more positive, but uneven p orbitals, which aren't counted, often outweigh it."]}, "run_times": {"this_property": ["r²SCAN single point with electric field gradients, 2 runs (6 atoms): 18 s (13×13×13 k-mesh) and 31 s (17×17×17 k-mesh) on 4 vCPUs (AMD EPYC).", "r²SCAN single point (6 atoms, 10×10×10 k-mesh): 13 s on 4 vCPUs (AMD EPYC).", "Together these used 4.1 vCPU-minutes."]}}